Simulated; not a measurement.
{"formula": "Sr5Al2Sb6", "space_group": "Pnma", "property": "point defect", "of": {"defect": "As on Sb's site", "site": ["Sb", "8d", 0.1731, 0.5557, 0.1703]}, "method": {"name": "HSE06 supercell at one k-point, with the atoms held where r²SCAN+rVV10 left them after a search in PBEsol, and corrected for its size", "program": "VASP 6.6.1, with our DFT code for the band gap and the permittivities, and pydefect 0.10.1 for the correction"}, "notes": ["An electron that might trap itself beside it wasn't sought. Only the nearest neighbours are listed, so longer bonds may be left out.", "The remaining notes are on the crystal's structure and ground state.", "Without spin–orbit coupling, a narrow gap in r²SCAN+rVV10 of a compound of Sb, Te, Hg or Tl can be too wide as well as too narrow."], "caution": "Some of these results are doubtful; see the notes after them.", "structure": {"cell": {"a": 12.142, "b": 10.366, "c": 13.404}, "sites": [["Sr", "4c", 0.1618, 0.25, 0.1862], ["Sr", "8d", 0.0804, 0.0257, 0.763], ["Sr", "8d", 0.1688, 0.0212, 0.4648], ["Al", "4c", 0.3114, 0.25, 0.799], ["Al", "4c", 0.4216, 0.25, 0.5665], ["Sb", "4c", 0.1491, 0.25, 0.9359], ["Sb", "4c", 0.3549, 0.25, 0.3779], ["Sb", "4c", 0.4542, 0.25, 0.1213], ["Sb", "4c", 0.5018, 0.25, 0.9095], ["Sb", "8d", 0.1731, 0.5557, 0.1703]], "relaxed_in": "r²SCAN+rVV10", "starting_structure": "a calculated one from the Materials Project"}, "values": {"host_band_gap_eV": 1.29, "stable_charges": [0], "transition_levels": []}, "ground_state": {"method": "r²SCAN+rVV10", "program": "our DFT code", "energy_above_hull_meV_per_atom": 0, "magnetic_order": "none"}, "notes_on_the_results": {"notes": ["Charges from +2 to −2 were calculated, in a supercell of 52 atoms whose images lie 10.4 Å apart. There, at one mean-value k-point, away from Γ, VASP relaxed 18 defect structures with PBEsol, and then, with r²SCAN+rVV10, the best at each charge that the defect held. A relaxation stops, often at its first step in the second functional, once it is predicted to gain under 4 meV more in the first or 8 meV in the second, and that gain is counted. One that runs out of steps may have up to 50 meV left. The size correction (after Kumagai and Oba) uses a static permittivity of 16 to 21 by axis. Of three sites it is on the one that is lowest at a charge of 0, by 0.46 and 0.79 eV in PBEsol. Its other charges were started only there, and on another site its levels may differ. Of the five sites that Sb has, only three were calculated.", "VASP then ran HSE06 on one of the defect's structures and on the perfect cell, with the atoms held. Those are the states that were stable in r²SCAN or might become so, and the hybrid hasn't tested any other charge. The valence-band top is the perfect cell's highest level, moved by r²SCAN's step from its k-point to the true top, and the gap of 1.3 eV is HSE06's by our DFT code. These values leave out spin–orbit coupling, which narrows the ground state's gap by 0.07 eV.", "The defect is neutral at every Fermi level, with no level found in the gap. No positive state was found to be stable in the gap. No negative state was found to be stable in the gap.", "Counting from the valence-band top, the study from r²SCAN+rVV10's energies, in the same gap, has no level in the gap.", "At a charge of 0, it has 2 Al at 2.48 to 2.54 Å and 2 Sr at 3.13 Å, where Sb had 2 Al at 2.66 to 2.70 Å and 2 Sr at 3.18 to 3.22 Å.", "Another form of this crystal is 2 meV per atom lower, so this one may be unstable to a distortion that this supercell can't hold."], "on_the_method": {"known_error": "This sort of defect wasn't checked systematically, but donors' levels deeper than 0.1 eV were 0.3 eV from measured ones on average, and anion vacancies' 0.5 eV."}}, "run_times": {"this_property": ["Our DFT code, r²SCAN single point, 2 runs (52 atoms): 15 s (8 k-points) and 30 s (24 k-points) on 16 vCPUs (AMD EPYC).", "Our DFT code, r²SCAN single point with band energies, 4 runs (52 atoms): from 29 s (3×3×3 k-mesh, bands at 4 k-points) to 73 s (8 k-points, bands at 43 k-points) on 16 vCPUs (AMD EPYC), summing to 3.2 min.", "Our DFT code, HSE06 single point with band energies (52 atoms, 4 k-points, bands at 2 k-points): 38 min on 32 vCPUs (AMD EPYC).", "Our DFT code, r²SCAN DFPT Γ-point phonons, permittivity and Born charges with their ground state (52 atoms, 3×3×3 k-mesh, further k-points of its own for the field's response): 17 min on 16 vCPUs (AMD EPYC).", "pydefect, finite-size charge corrections, 15 runs: 2 to 3 s each on 4 vCPUs (AMD EPYC), summing to 37 s.", "Its runs, timed or not, include those on the perfect crystal, and the semilocal search for the defect's structures."]}}